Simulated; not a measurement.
{"formula": "SrTaO2N", "space_group": "Ima2", "property": "Pockels effect", "method": {"name": "r²SCAN perturbation theory for χ⁽²⁾, the Raman tensors, the Born charges and the vibrations at Γ, in a clamped cell at 0 K and at low optical frequency", "program": "The DFT code, with our own scripts for combining those by Veithen, Gonze and Ghosez's formula", "known_error": "In our tests of χ⁽²⁾, from which the electrons' part follows, on CdTe, ZnGeP₂, GaAs and ZnO, whose gaps in r²SCAN are under 1.5 eV, the largest entries were 1.2, 1.2, 1.35 and 3.2 times those measured with infrared light (ZnO's by Zu et al., arXiv:2304.14532), and a smaller entry was far rougher."}, "notes": ["The electrons' response keeps r²SCAN's own gap, which is about 1.3 eV on its k-mesh, though a mesh can miss the band edges. The electrons' part of r doesn't rest on the vibrations, and is given for its own best directions.", "The values leave out spin–orbit coupling.", "The remaining notes are on the crystal's structure and ground state.", "The gap in r²SCAN is typically 20 to 30% too narrow, by our tests.", "With spin–orbit coupling a gap in r²SCAN is usually too narrow, so it needn't be nearer the real one than the gap without."], "values": {"largest_r_pm_per_V": null, "largest_n3r_pm_per_V": null, "largest_n3r_over_the_permittivity_along_the_field_pm_per_V": null, "largest_electrons_part_pm_per_V": 1.34, "refractive_indices_for_light_polarised": {"along a": 2.934, "along b": 2.533, "along c": 2.303}}, "structure": {"cell": {"a": 5.714, "b": 5.743, "c": 7.978}, "sites": [["Sr", "4b", 0.25, 0.2473, 0], ["Ta", "4b", 0.25, 0.7335, 0.2466], ["O", "4a", 0, 0, 0.2096], ["O", "4b", 0.25, 0.6975, 0.9895], ["N", "4a", 0, 0, 0.7644]], "relaxed_in": "r²SCAN", "starting_structure": "a calculated one from the Alexandria database"}, "ground_state": {"method": "r²SCAN", "program": "dft", "energy_above_hull_meV_per_atom": 0, "magnetic_order": "none"}, "notes_on_the_results": {"notes": ["No r is given. A vibration at Γ is imaginary, at 125i cm⁻¹, so in r²SCAN the crystal would distort, unless zero-point motion or heat holds it. The ions' response is given only at a minimum. That vibration's kinetic energy is 58% O, 21% N and 21% Ta. Moving the atoms along the vibration at 125i cm⁻¹ would lower the space group to Cc."]}, "run_times": {"this_property": ["r²SCAN DFPT Raman tensors and χ⁽²⁾ with their ground state (10 atoms, 4×4×4 k-mesh, 8×8×8 k-mesh for the density and further k-points of its own for the field's response): 6.0 min on 16 vCPUs (Intel Xeon).", "r²SCAN DFPT Γ-point phonons, permittivity and Born charges with their ground state (10 atoms, 192 k-points, 9×9×9 k-mesh for the density and further k-points of its own for the field's response): 76 s on 16 vCPUs (Intel Xeon).", "Together these used 1.9 vCPU-hours."]}}